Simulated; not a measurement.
{"formula": "Cu2HgSiTe3S", "space_group": "Cm", "property": "phonon spectrum", "method": {"name": "harmonic phonons by finite displacements in r²SCAN+rVV10", "program": "The DFT code for the forces and phonopy 4.13 for the dynamical matrices, with our own scripts for the force constants, their interpolation and the sums", "known_error": "In our tests of r²SCAN on insulators without moments, the highest optical frequency at Γ, without any longitudinal shift, was typically 1.3% from the measured one (91 crystals) and the entropy at 298 K 1.2% (62), with nine in ten within about 6 and 4%, but one soft polar mode was 30% too low. Those tests had phonopy's usual interpolation, and not this one, which hasn't been tested against measurement. It's least sure for the softest sound waves, which it can make too stiff or too soft, and so for the displacements, above all in layers, chains or molecules."}, "notes": ["The force constants are from frozen waves at 6 distinct wavevectors, on a superlattice that is at least 11 Å across.", "The LO–TO splitting is from Born charges and ε∞ found by perturbation theory with r²SCAN.", "The optical frequencies at Γ are without the shift of the longitudinal modes.", "The sums over the modes are given whether or not the crystal survives to each temperature, and leave out anharmonicity and thermal expansion.", "An instability between the calculated wavevectors could be missed, as could a weak one to a uniform strain.", "The Debye temperature is that of a Debye spectrum with the same mean frequency, and can lie far from the usual one, which rests on the sound waves.", "Wavevectors q are in the reciprocal axes of the conventional cell. After ≡ comes the shortest equivalent one.", "The values leave out spin–orbit coupling.", "The remaining notes are on the crystal's structure and ground state.", "r²SCAN+rVV10 puts Cu's and Ag's filled d levels too high, so such a compound's gap is typically 0.6 to 1.1 eV too narrow, and can close."], "structure": {"cell": {"a": 8.411, "b": 8.466, "c": 7.002, "beta": 125.91}, "sites": [["Cu", "4b", 0, 0.2233, 0], ["Hg", "2a", 0.5018, 0, 0.4775], ["Si", "2a", 0.0093, 0, 0.455], ["Te", "2a", 0.6353, 0, 0.1895], ["Te", "4b", 0.1296, 0.2261, 0.7465], ["S", "2a", 0.0992, 0, 0.2227]], "relaxed_in": "r²SCAN+rVV10", "starting_structure": "a calculated one from the Open Quantum Materials Database"}, "values": {"has_imaginary_modes": false, "highest_frequency_cm-1": 467, "optical_frequencies_at_gamma_cm-1": [29, 40, 53, 67, 89, 91, 118, 127, 129, 148, 149, 157, 158, 161, 171, 208, 242, 277, 330, 347, 453], "highest_longitudinal_frequency_at_gamma_cm-1": 467, "frequencies_at_zone_boundary_cm-1": {"q = (0, 0, 1/2)": [24, 33, 39, 47, 51, 61, 77, 81, 99, 118, 123, 133, 141, 148, 149, 158, 163, 172, 218, 235, 276, 342, 352, 463], "q = (1, 0, 1/2)": [29, 34, 34, 38, 50, 59, 69, 76, 108, 123, 126, 137, 138, 141, 158, 158, 164, 170, 207, 243, 280, 347, 350, 460], "q = (1, 0, 0) ≡ (0, 1, 0)": [30, 32, 36, 37, 49, 57, 75, 81, 115, 118, 120, 131, 142, 145, 152, 156, 168, 172, 218, 238, 274, 336, 356, 465], "q = (1/2, 1/2, 1/2)": [31, 35, 43, 56, 60, 66, 76, 84, 106, 113, 122, 128, 134, 147, 152, 157, 170, 172, 211, 239, 279, 340, 343, 460], "q = (1/2, 1/2, 0)": [31, 35, 44, 53, 62, 67, 81, 85, 96, 108, 123, 128, 139, 141, 156, 158, 170, 172, 212, 238, 279, 339, 349, 455]}, "dispersion_cm-1": {"(ζ, 0, 0)": {"ζ = 0": [0, 0, 0, 31, 40, 53, 67, 89, 92, 122, 127, 129, 148, 149, 157, 157, 161, 172, 210, 246, 277, 330, 356, 455], "ζ = 1/4*": [21, 21, 32, 40, 46, 57, 65, 87, 90, 122, 127, 129, 147, 149, 153, 155, 166, 172, 211, 244, 278, 334, 354, 455], "ζ = 1/2*": [31, 32, 34, 44, 58, 60, 79, 82, 90, 120, 125, 130, 145, 148, 152, 153, 170, 171, 213, 241, 278, 339, 352, 457], "ζ = 3/4*": [33, 33, 36, 43, 51, 62, 73, 80, 109, 120, 120, 131, 142, 147, 152, 153, 169, 171, 216, 239, 276, 338, 354, 462], "ζ = 1": [30, 32, 36, 37, 49, 57, 75, 81, 115, 118, 120, 131, 142, 145, 152, 156, 168, 172, 218, 238, 274, 336, 356, 465]}, "(0, ζ, 0)": {"ζ = 0": [0, 0, 0, 29, 41, 53, 68, 89, 91, 118, 129, 133, 148, 149, 157, 158, 162, 171, 208, 242, 278, 338, 347, 453], "ζ = 1/4*": [16, 21, 29, 34, 48, 57, 67, 88, 92, 116, 127, 132, 147, 148, 156, 159, 162, 171, 209, 241, 278, 338, 346, 454], "ζ = 1/2*": [26, 31, 36, 42, 63, 65, 75, 83, 91, 113, 123, 133, 141, 147, 156, 160, 163, 172, 213, 239, 277, 338, 348, 457], "ζ = 3/4*": [29, 35, 37, 40, 56, 61, 72, 85, 104, 115, 123, 133, 140, 145, 154, 158, 166, 172, 217, 238, 276, 337, 353, 462], "ζ = 1": [30, 32, 36, 37, 49, 57, 75, 81, 115, 118, 120, 131, 142, 145, 152, 156, 168, 172, 218, 238, 274, 336, 356, 465]}, "(0, 0, ζ)": {"ζ = 0": [0, 0, 0, 29, 40, 54, 67, 89, 92, 118, 127, 130, 149, 150, 157, 157, 161, 171, 209, 244, 277, 330, 350, 457], "ζ = 1/8*": [14, 15, 25, 31, 40, 55, 66, 88, 92, 118, 128, 130, 149, 149, 155, 158, 160, 171, 210, 243, 277, 332, 350, 458], "ζ = 1/4*": [21, 26, 36, 40, 44, 63, 64, 84, 90, 120, 129, 130, 147, 149, 151, 159, 160, 172, 213, 240, 277, 336, 351, 460], "ζ = 3/8*": [23, 31, 39, 44, 49, 61, 78, 80, 92, 121, 125, 132, 142, 148, 150, 159, 162, 172, 217, 236, 277, 340, 351, 462], "ζ = 1/2": [24, 33, 39, 47, 51, 61, 77, 81, 99, 118, 123, 133, 141, 148, 149, 158, 163, 172, 218, 235, 276, 342, 352, 463]}}, "density_of_states": {"bin_width_cm-1": 25, "percent_of_modes": [1, 15, 11, 8, 9, 14, 16, 0, 4, 4, 0, 4, 0, 7, 1, 0, 0, 0, 4]}, "mean_frequency_cm-1": 154, "mean_frequency_by_element_cm-1": {"Cu": 120, "Hg": 59, "Si": 324, "Te": 119, "S": 255}, "debye_temperature_of_the_mean_frequency_K": 296, "widest_gap_cm-1": 96, "branch_groups": [{"branches": 18, "range_cm-1": [0, 172], "kinetic_energy_percent": {"Te": 47, "Cu": 32, "Hg": 17}}, {"branches": 1, "range_cm-1": [207, 218], "kinetic_energy_percent": {"S": 59, "Te": 20, "Si": 19}}, {"branches": 1, "range_cm-1": [235, 246], "kinetic_energy_percent": {"S": 70, "Cu": 15}}, {"branches": 1, "range_cm-1": [274, 280], "kinetic_energy_percent": {"S": 78, "Cu": 15}}, {"branches": 2, "range_cm-1": [330, 357], "kinetic_energy_percent": {"Si": 86}}, {"branches": 1, "range_cm-1": [453, 467], "kinetic_energy_percent": {"Si": 60, "S": 39}}], "zero_point_energy_meV_per_atom": 28.7, "vibrational_free_energy_meV_per_atom": {"50 K": 27, "100 K": 21, "200 K": -4, "298 K": -40, "600 K": -193, "1000 K": -455}, "vibrational_entropy_J_per_K_mol_atoms": {"50 K": 7.3, "100 K": 16.8, "200 K": 30.5, "298 K": 39.5, "600 K": 56.4, "1000 K": 69.0}, "isochoric_heat_capacity_J_per_K_mol_atoms": {"50 K": 10.2, "100 K": 17.0, "200 K": 21.9, "298 K": 23.4, "600 K": 24.5, "1000 K": 24.8}, "isochoric_specific_heat_at_298_K_J_per_g_K": 0.243, "mean_on_site_force_constant_N_per_m": {"Cu": 65, "Hg": 65, "Si": 194, "Te": 132, "S": 142}, "rms_displacement_along_one_axis_at_298_K_Å": {"Cu": 0.134, "Hg": 0.158, "Si": 0.097, "Te": 0.106, "S": 0.106}, "rms_displacement_along_one_axis_at_0_K_Å": {"Cu": 0.053, "Hg": 0.045, "Si": 0.05, "Te": 0.039, "S": 0.052}, "rms_displacement_by_axis_at_298_K_Å": {"Cu": {"a": 0.132, "b": 0.131, "c": 0.135}, "Hg": {"a": 0.182, "b": 0.131, "c": 0.146}, "Si": {"a": 0.099, "b": 0.098, "c": 0.095}, "Te": {"a": 0.109, "b": 0.103, "c": 0.109}, "S": {"a": 0.103, "b": 0.108, "c": 0.096}}}, "ground_state": {"method": "r²SCAN+rVV10", "program": "dft", "energy_above_hull_meV_per_atom": 45, "magnetic_order": "none"}, "notes_on_the_results": {"notes": ["For the interpolation, each force constant, apart from the dipoles' part, which is summed by Ewald's method, is shared among its pair's periodic images, with weights that fall as the seventh power of their distance, and the shares are then adjusted to meet Born and Huang's conditions of rotational invariance and zero stress. That leaves the modes at the superlattice's own wavevectors as they were calculated.", "The zone's boundary is listed only where a wave doubles the cell. The softest mode there has 79% of its kinetic energy on Hg and 14% on Te, and moves the atoms mostly along a. Hg moves furthest.", "The dispersion's lines are in the reciprocal axes of the conventional cell, and run from Γ up to the wave that doubles the primitive cell. A point with * is interpolated, which is least sure for the lowest branches, and can make a real mode imaginary, or an imaginary one real. At ζ = 0 the longitudinal modes have their shift for that direction."]}, "run_times": {"this_property": ["r²SCAN+rVV10 single point, 121 runs: from 15 s (8 atoms, 256 k-points) to 62 s (16 atoms, 128 k-points) on 16 vCPUs, summing to 63 min.", "r²SCAN DFPT permittivity and Born charges with their ground state (8 atoms, 200 k-points, further k-points of its own for the field's response): 2.5 min on 16 vCPUs (AMD EPYC).", "phonopy, phonon spectrum and thermal properties from given force constants (8 atoms): 3 s on 4 vCPUs (AMD EPYC).", "phonopy, phonon spectrum and thermal properties from given force constants (8 atoms): 11 s on 1 vCPU (Intel Xeon).", "phonopy, phonon density of states from given force constants (8 atoms): 4 s on 1 vCPU (Intel Xeon).", "phonopy, phonon dispersion from given force constants (8 atoms): 1 s on 1 vCPU (Intel Xeon).", "Together these used 18 vCPU-hours."]}}